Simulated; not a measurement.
{"formula": "Sc2ZrCo4Ge4", "space_group": "Immm", "property": "Bader charges", "method": {"name": "r²SCAN, with Bader's analysis of the density", "program": "our DFT code", "known_error": "In our tests on over 100 crystals, our DFT code's and VASP's mean charges of an element differed by 0.01 e in the median, and by about 0.3 e at most, in perchlorates, where our DFT code's match a calculation with all the electrons."}, "notes": ["Sites are numbered by element in the order of the structure's list, and are given only where an element's atoms differ by 0.05 e or more.", "A Bader charge is not an oxidation state: in a salt it's usually smaller, and in an alloy it also counts how the atoms share the space.", "Our own script averages the atoms' charges, and gives any maximum of the density on a bond between two like atoms of a non-metal or metalloid to those atoms.", "Electrons between the atoms, as in an electride, count as an atom's unless the density has a maximum there.", "The remaining notes are on the crystal's structure and ground state.", "r²SCAN puts the magnetic metals Cr, Fe and Co too low in energy beside many of their compounds, so one that has been made can seem unstable, most of all where that element is among its competing phases.", "r²SCAN can give a metal moments that are too large, or that the real one lacks, and can choose the wrong order."], "caution": "The crystal's structure or ground state is in some doubt; see the notes after the results.", "structure": {"cell": {"a": 3.925, "b": 6.541, "c": 12.913}, "sites": [["Sc", "4i", 0, 0, 0.3727], ["Zr", "2b", 0, 0.5, 0.5], ["Co", "8l", 0, 0.1884, 0.1761], ["Ge", "4g", 0, 0.302, 0], ["Ge", "4j", 0.5, 0, 0.2214]], "relaxed_in": "r²SCAN", "starting_structure": "a calculated one from the Open Quantum Materials Database"}, "values": {"mean_charges_e": {"Sc": 1.55, "Zr": 1.58, "Co": -0.29, "Ge": -0.88}, "charges_of_unlike_sites_e": {"Ge1": -1.15, "Ge2": -0.61}, "mean_basin_volumes_Å3": {"Sc": 10.6, "Zr": 14.8, "Co": 13.6, "Ge": 18.9}}, "ground_state": {"method": "r²SCAN", "program": "our DFT code", "energy_above_hull_meV_per_atom": 20, "magnetic_order": "antiferromagnetic"}, "notes_on_the_results": {"notes": ["The remaining notes are on the crystal's structure and ground state.", "In its magnetic order, a distortion shifts atoms by up to 0.01 Å, which is averaged out in the structure that is given."]}, "run_times": {"this_property": ["Our DFT code, r²SCAN single point with Bader charges (22 atoms, 256 k-points, spin-polarised): 4.1 min on 16 vCPUs (Intel Xeon)."]}}